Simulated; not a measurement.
{"formula": "Sc5P3", "space_group": "P6_3/mcm", "property": "Bader charges", "method": {"name": "r²SCAN, with Bader's analysis of the density", "program": "our DFT code", "known_error": "In our tests on over 100 crystals, our DFT code's and VASP's mean charges of an element differed by 0.01 e in the median, and by about 0.3 e at most, in perchlorates, where our DFT code's match a calculation with all the electrons."}, "notes": ["A Bader charge is not an oxidation state: in a salt it's usually smaller, and in an alloy it also counts how the atoms share the space.", "Our own script averages the atoms' charges, and gives any maximum of the density on a bond between two like atoms of a non-metal or metalloid to those atoms.", "Electrons between the atoms, as in an electride, count as an atom's unless the density has a maximum there."], "caution": "The crystal's structure or ground state is in some doubt; see the notes after the results.", "values": {"mean_charges_e": {"Sc": 1.35, "P": -2.15}, "mean_basin_volumes_Å3": {"Sc": 12.2, "P": 26.5}, "electrons_outside_the_atoms_per_formula_unit": 0.33}, "structure": {"cell": {"a": 7.72, "c": 5.572}, "sites": [["Sc", "4d", "1/3", "2/3", 0], ["Sc", "6g", 0.2516, 0, 0.25], ["P", "6g", 0.616, 0, 0.25]], "relaxed_in": "r²SCAN", "starting_structure": "a calculated one, made by putting other elements into a structure from the Materials Project or the Crystallography Open Database and relaxing it with the learned potential PET-OMat"}, "ground_state": {"method": "r²SCAN", "program": "our DFT code", "energy_above_hull_meV_per_atom": 18, "magnetic_order": "antiferromagnetic", "kind_of_order_is_decided_in_this_method": false}, "notes_on_the_results": {"notes": ["The density has maxima away from the nuclei, whose 0.33 electrons per formula unit belong to no atom.", "The basins leave out 2% of the cell, where the density is under 0.001 electrons per bohr³ or belongs to no atom.", "The remaining notes are on the crystal's structure and ground state.", "Another structure of this formula, one built by analogy with a form of Sc₅As₃, in space group Pnma, lies 9 meV per atom below the crystal.", "The magnetic order is undecided, since the lowest states are too close to rank with confidence. DFT often gives a metal weak moments that the real one lacks, so this one's may not be real."]}, "run_times": {"this_property": ["Our DFT code, r²SCAN single point with Bader charges (16 atoms, 441 k-points, spin-polarised): 57 s on 16 vCPUs (AMD EPYC)."]}}